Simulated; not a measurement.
{"defect": "a vacancy of N", "place": "3.3 Å into the GaN from interface 1, GaN(1-100) under SiO₂", "stack": "SiO₂ on GaN(1-100)", "series": ["the N vacancy in a stack of SiO₂ on GaN(1-100), by its depth at interface 1, GaN(1-100) under SiO₂"], "model": "The clean cell has 269 atoms and is 12.7 × 10.4 Å in the plane. It repeats 13 Å of GaN and 12 Å of amorphous SiO₂, with no vacuum. In the plane the GaN has r²SCAN's lattice constant (a = 3.184 Å). The film is one small, fully bonded network of about 2.2 g/cm³, which stands in for the glass. Each face has seven Ga–O and seven N–Si bonds to the film. The cell is one of 48 networks that were annealed by switching bonds under a model of springs, with four H atoms on chosen sorts of site. The learned potential PET-MAD relaxed the lowest, and r²SCAN chose among eight for a low energy, a clean gap, a small field in the channel and a usual density. The cell was aged until 47 anneals and pushes with PET-MAD proposed nothing that r²SCAN put 0.01 eV lower. r²SCAN then relaxed its atoms and its period. A real interface has many local structures, and this is only one.", "method": "Plane-wave PAW DFT in our DFT code, with waves that fade out about a cutoff of 510 eV and end at 561, the one k-point (¼, ¼, ¼) and 0.01 eV of Gaussian smearing. The meta-GGA r²SCAN and the screened hybrid HSE06 each relaxed all the atoms, at a fixed lattice. The learned potential PET-MAD, which knows no charge, relaxed 82 starts near this site and proposed 28 forms. Rough neutral single points, and then the relaxed states' orbitals, suggested which charges could be stable with the Fermi level between about -0.2 and 3.5 eV on HSE06's scale below. No charge past ±4 was tried, nor past ±2 in a cell that differs from the clean one only by an O atom or an added H. r²SCAN relaxed the likeliest forms, and some that were built by rule, with the charge +3, +2, +1, 0, −1, −2, −3 or −4. In each charge that it held, it also relaxed any new form among the lowest two that another learned potential found from those forms and 32 or more distortions. That search had two rounds, whose starts and forms are counted together, repeats included. The second had more and other distortions, and handed up to twice as many forms to r²SCAN. HSE06 relaxed the lowest of them and further starts, with the charge +3, +2, +1, 0, −1 or −2. Each charge's lowest state was then solved again, in every functional, with a free spin and a search for lower electronic states. A charge counts only if it stays at the defect. Its periodic images are removed by this study's own solution of Komsa and Pasquarello's model, with a Gaussian charge and a fitted dipole between layers of calculated permittivity, lined up at the far atoms. As a check, HSE06 relaxed each state again in a cell of twice the area, without that search. A layer's band edges are calculated apart, in the same functional on a k-mesh, and lined up by the potential at its inner atoms. They are the bulk material's, and lack a thin layer's confinement, though a monolayer's are those of the lone sheet. A crystal's have r²SCAN's shift from spin–orbit coupling, which nothing else has, and a glass's lie in the tails of its bands. No energy has vibrations or temperature.", "known_errors": "Against 10 measured levels of dangling bonds at Si and SiC under SiO₂, HSE06 was 0.58 eV off on average (28% of the gap). That failed our check, as it did no better between like cases than predicting no change. On Si its +1/0 levels were on average 0.31 eV too low (28%), and its 0/−1 levels 0.13 eV too high (12%). On SiC those of a C adatom over a second-layer C, which may not be the measured centre, were 2.01 eV too high (62%). On the hollow site, which was tried afterwards, its +1/0 level was 0.43 eV too low (13%), and its 0/−1 level 0.92 eV too high (28%). Against 46 measured levels of main-group defects in bulk crystals, placed in the middle of such stacks' channels, HSE06 gave a value for 43, and was 0.13 eV off on average (7% of the gap). That missed our marks, but beat predicting no change between like cases. Against 24 measured levels of transition metals placed likewise, HSE06 was 0.18 eV off on average (13% of the gap). That passed our check. Against 9 measured levels in insulators, which are less surely assigned, HSE06 gave a value for 7, and was 0.54 eV off on average (8% of the insulator's calculated gap), mostly too low. That missed our marks, but beat predicting no change between like cases. Against 36 measured valence offsets at insulators, HSE06 was 0.73 eV off on average (36% of their size), mostly too low. That missed our marks, but beat predicting no change between like cases. HSE06's isotropic hyperfine couplings were a median of 22% from 9 measured ones. That missed our marks, but beat predicting no change between like cases. A 4×4 k-mesh moved r²SCAN's formation energies of seven defects by up to 0.03 eV (about 1%) in a stack on Si that is 12 Å wide, and a Si vacancy's by 0.18 eV (about 5%) in one of 11 Å. The search for forms had one round unless the method says two, and it can miss a lower one, above all in a glass. After one round, a harder search put some charge over 0.1 eV lower in r²SCAN in 18 of 70 random defects, by 0.55 eV on average (19% of those formation energies) and up to 1.3. After two, a third round did so in 8 of 50 others, by 0.47 eV on average (23% of those formation energies) and up to 1.0. A state with fewer than two unpaired electrons had our DFT code's light search for lower electronic states, and its standard one lowered none of 180 such states. In 139 defects, VASP's r²SCAN levels on the same structures differed by 0.02 eV on average (0.8% of the first layer's HSE06 gap).", "conventions": "Edges, levels and orbitals count from each functional's own valence edge of GaN, where that layer comes nearest to the defect. A formation energy has the Fermi level there, and exchanges atoms with N₂ molecules. Atoms keep their numbers in the clean stack. The near atoms' places count from the defect's centre, with z across the layers. Each is at its periodic image nearest that, so a bond may cross the cell's edge. An IAO charge is an atom's charge in our DFT code's intrinsic atomic orbitals. A distortion includes any shift of whole layers against each other, which so small a cell can exaggerate.", "the_site_in_the_clean_stack_in_HSE06": {"atoms": [{"atom": "N119", "bonds_angstrom": ["Ga 1.953", "Ga 1.963", "Ga 1.981", "Ga 2.030"], "bond_angles_degrees": [104.6, 105.4, 106.5, 112.6, 113.3, 113.7], "iao_charge": -0.85}], "distances_between_its_neighbours_angstrom": [3.11, 3.14, 3.14, 3.31, 3.33, 3.36]}, "band_edges_eV": {"HSE06": {"GaN": {"valence": 0.0, "conduction": 3.21}, "amorphous SiO₂": {"valence": -0.89, "conduction": 6.58}}, "HISS": {"GaN": {"valence": 0.0, "conduction": 4.06}, "amorphous SiO₂": {"valence": -1.15, "conduction": 7.39}}, "TASK": {"GaN": {"valence": 0.0, "conduction": 3.11}, "amorphous SiO₂": {"valence": -0.74, "conduction": 7.75}}, "r²SCAN": {"GaN": {"valence": 0.0, "conduction": 2.36}, "amorphous SiO₂": {"valence": -0.61, "conduction": 5.75}}, "G₀W₀ from HSE06, in the bulk crystal, on HSE06's scale, with no like correction to the defect's levels": {"known_error": "G₀W₀'s edges aren't shown to be better than the hybrids'. It has no vertex terms or vibrations, its gap of Si is 1.41 eV, or 26% over the 1.12 measured at room temperature, and a start from r²SCAN made seven crystals' gaps 6 to 15% narrower.", "GaN": {"valence": -0.8, "conduction": 3.11}}}, "lowest held charges as the Fermi level rises through the gap of GaN": {"HSE06": ["+3", "+1", "0", "−1"], "HISS": ["+3", "+1", "−1"], "TASK": ["+3", "+1", "0", "−1"], "r²SCAN": ["+3", "+1"]}, "charge_transition_levels": [{"charges": "+3/+2", "eV": {"HSE06": 0.62, "HISS": 0.98, "TASK": 0.17, "r²SCAN": 0.03}, "against GaN": {"in the gap": ["HSE06", "HISS", "TASK", "r²SCAN"]}, "in_HSE06": {"both_charges_can_be_the_lowest": false, "mass_weighted_distortion_angstrom_root_u": 4.1, "from the edges of GaN, eV": {"over_valence": 0.62, "under_conduction": 2.59}, "from the edges of amorphous SiO₂, eV": {"over_valence": 1.51, "under_conduction": 5.96}, "at the fixed atoms of charge +3": {"vertical_level_eV": 1.65, "relaxation_energy_eV": 1.04}, "at the fixed atoms of charge +2": {"vertical_level_eV": -0.27, "relaxation_energy_eV": 0.89}, "eV in a cell of twice the area": 0.64}}, {"charges": "+3/+1", "eV": {"HSE06": 0.58, "HISS": 0.96, "TASK": 0.09, "r²SCAN": 0.02}, "against GaN": {"in the gap": ["HSE06", "HISS", "TASK", "r²SCAN"]}, "in_HSE06": {"both_charges_can_be_the_lowest": true, "mass_weighted_distortion_angstrom_root_u": 7.9, "from the edges of GaN, eV": {"over_valence": 0.58, "under_conduction": 2.63}, "from the edges of amorphous SiO₂, eV": {"over_valence": 1.47, "under_conduction": 6.0}, "eV in a cell of twice the area": 0.58}}, {"charges": "+2/+1", "eV": {"HSE06": 0.54, "HISS": 0.93, "TASK": 0.02, "r²SCAN": 0.01}, "against GaN": {"in the gap": ["HSE06", "HISS", "TASK", "r²SCAN"]}, "in_HSE06": {"both_charges_can_be_the_lowest": false, "mass_weighted_distortion_angstrom_root_u": 3.8, "from the edges of GaN, eV": {"over_valence": 0.54, "under_conduction": 2.67}, "from the edges of amorphous SiO₂, eV": {"over_valence": 1.43, "under_conduction": 6.04}, "at the fixed atoms of charge +2": {"vertical_level_eV": 1.57, "relaxation_energy_eV": 1.03}, "at the fixed atoms of charge +1": {"vertical_level_eV": -0.22}, "eV in a cell of twice the area": 0.52}}, {"charges": "+1/0", "eV": {"HSE06": 3.03, "HISS": 3.51, "TASK": 2.65, "r²SCAN": 2.39}, "against GaN": {"in the gap": ["HSE06", "HISS", "TASK"], "over the conduction edge": ["r²SCAN"]}, "in_HSE06": {"both_charges_can_be_the_lowest": true, "mass_weighted_distortion_angstrom_root_u": 6.7, "note": "The two charges differ in their bonds, so the distortion and any relaxation energy include that rebonding, which may have a barrier.", "from the edges of GaN, eV": {"over_valence": 3.03, "under_conduction": 0.18}, "from the edges of amorphous SiO₂, eV": {"over_valence": 3.92, "under_conduction": 3.55}, "at the fixed atoms of charge +1": {"vertical_level_eV": 3.88, "relaxation_energy_eV": 0.86}, "at the fixed atoms of charge 0": {"vertical_level_eV": 1.93, "relaxation_energy_eV": 1.1}, "eV in a cell of twice the area": 2.99}}, {"charges": "0/−1", "eV": {"HSE06": 3.05, "HISS": 3.45, "TASK": 2.77, "r²SCAN": 2.52}, "against GaN": {"in the gap": ["HSE06", "HISS", "TASK"], "over the conduction edge": ["r²SCAN"]}, "in_HSE06": {"both_charges_can_be_the_lowest": true, "mass_weighted_distortion_angstrom_root_u": 9.0, "note": "The two charges differ in their bonds, so the distortion and any relaxation energy include that rebonding, which may have a barrier.", "from the edges of GaN, eV": {"over_valence": 3.05, "under_conduction": 0.16}, "from the edges of amorphous SiO₂, eV": {"over_valence": 3.95, "under_conduction": 3.53}, "at the fixed atoms of charge 0": {"vertical_level_eV": 3.94, "relaxation_energy_eV": 0.88}, "at the fixed atoms of charge −1": {"vertical_level_eV": 1.4, "relaxation_energy_eV": 1.66}, "eV in a cell of twice the area": 3.02}}], "U = E(q+1) + E(q−1) − 2E(q), in eV, by q": {"+2": {"HSE06": -0.08, "HISS": -0.05, "TASK": -0.15, "r²SCAN": -0.02}, "+1": {"HSE06": 2.49, "HISS": 2.58, "TASK": 2.63, "r²SCAN": 2.38}, "0": {"HSE06": 0.03, "HISS": -0.05, "TASK": 0.12, "r²SCAN": 0.13}}, "charge_states": [{"charge": "+3", "formation_energy_eV": {"HISS": -1.42, "r²SCAN": 1.22}, "in_HSE06": {"net_spin_moment_mu_B": 0, "atoms": [{"atom": "Ga117", "bonds_angstrom": {"N130": 1.854, "N98": 1.864, "N103": 1.867}, "bond_angles_degrees": [117.9, 118.2, 119.7], "iao_charge": 0.88, "iao_charge_in_the_clean_stack": 0.84}, {"atom": "Ga105", "bonds_angstrom": {"N88": 1.863, "N107": 1.872, "N120": 1.872}, "bond_angles_degrees": [117.2, 117.2, 121.3], "iao_charge": 0.89, "iao_charge_in_the_clean_stack": 0.85}, {"atom": "Ga99", "bonds_angstrom": {"N87": 1.856, "N128": 1.87, "N100": 1.875}, "bond_angles_degrees": [117.5, 117.9, 120.3], "iao_charge": 0.89, "iao_charge_in_the_clean_stack": 0.85}, {"atom": "Ga131", "bonds_angstrom": {"N132": 1.943, "N155": 1.966, "N148": 2.003, "O200": 2.067}, "bond_angles_degrees": [74.9, 86.7, 117.2, 117.8, 119.4, 130.7], "iao_charge": 0.93, "iao_charge_in_the_clean_stack": 0.88}], "distances_across_the_defect_angstrom": {"Ga117–Ga99": 3.79, "Ga117–Ga105": 3.82, "Ga105–Ga99": 3.84, "Ga117–Ga131": 4.49, "Ga105–Ga131": 4.51, "Ga99–Ga131": 4.56}, "new_bonds_angstrom": {"Ga131–O200": 2.07}, "largest_move_of_a_host_atom_angstrom": {"within 5 Å": 0.97, "beyond": 0.25}, "localised_orbitals": [{"eV": 1.49, "spin": "both", "filling": 0.0, "share_on_the_near_atoms": 0.84, "largest_shares": {"Ga99": 0.17, "Ga105": 0.17, "Ga117": 0.16, "N88": 0.04}}, {"eV": 3.71, "spin": "both", "filling": 0.0, "share_on_the_near_atoms": 0.44, "largest_shares": {"Ga105": 0.06, "Ga131": 0.05, "Ga99": 0.05, "Ga117": 0.04}}, {"eV": 3.83, "spin": "both", "filling": 0.0, "share_on_the_near_atoms": 0.52, "largest_shares": {"Ga117": 0.14, "Ga105": 0.1, "N98": 0.04, "Ga99": 0.03}}], "included_correction_for_periodic_images_eV": 0.83, "near_atoms_angstrom": {"Ga117": [-0.04, -2.34, -0.22], "Ga105": [1.9, 0.78, -1.26], "Ga99": [-1.94, 0.76, -1.28], "N130": [-0.04, -2.5, 1.62], "Ga131": [0.01, 0.95, 2.83], "N132": [0.0, 2.52, 1.69], "N120": [3.12, 0.02, -0.06], "Ga113": [-0.01, 3.15, -0.13], "N128": [-3.17, -0.02, -0.1], "N103": [1.57, -2.59, -1.13], "N107": [1.57, 2.62, -1.1], "N100": [-1.62, 2.6, -1.1], "N98": [-1.65, -2.61, -1.12], "N88": [1.55, -0.01, -2.92], "N87": [-1.61, -0.02, -2.93], "N148": [-1.67, -0.13, 2.92], "Ga153": [1.58, -1.92, 2.61], "N155": [1.71, 0.03, 3.19], "O200": [-1.24, 2.0, 4.09]}}, "change of HSE06's formation energy in a cell of twice the area, eV": 0.02, "higher_forms_without_the_electronic_search": {"r²SCAN": [{"eV_higher": 0.8, "net_spin_moment_mu_B": 0, "new_bonds_angstrom": {"N130–Ga131": 2.17}, "broken_bonds_angstrom": {"Ga129–N130": 3.54}}]}}, {"charge": "+2", "formation_energy_eV": {"HSE06": -0.05, "HISS": -0.44, "r²SCAN": 1.24}, "in_HSE06": {"net_spin_moment_mu_B": 1, "atoms": [{"atom": "Ga117", "bonds_angstrom": {"N130": 1.888, "N98": 1.899, "N103": 1.903}, "bond_angles_degrees": [112.9, 113.2, 114.9], "iao_charge": 0.75, "iao_charge_in_the_clean_stack": 0.84}, {"atom": "Ga105", "bonds_angstrom": {"N88": 1.897, "N107": 1.905, "N120": 1.909}, "bond_angles_degrees": [112.1, 113.3, 117.2], "iao_charge": 0.77, "iao_charge_in_the_clean_stack": 0.85}, {"atom": "Ga99", "bonds_angstrom": {"N87": 1.891, "N128": 1.908, "N100": 1.912}, "bond_angles_degrees": [112.3, 113.6, 115.8], "iao_charge": 0.76, "iao_charge_in_the_clean_stack": 0.85}, {"atom": "Ga131", "bonds_angstrom": {"N132": 1.932, "N155": 1.97, "N148": 1.995, "O200": 2.101}, "bond_angles_degrees": [74.5, 85.9, 117.9, 118.5, 119.5, 129.0], "iao_charge": 0.93, "iao_charge_in_the_clean_stack": 0.88}], "distances_across_the_defect_angstrom": {"Ga117–Ga99": 3.34, "Ga117–Ga105": 3.38, "Ga105–Ga99": 3.42, "Ga117–Ga131": 4.28, "Ga105–Ga131": 4.31, "Ga99–Ga131": 4.34}, "new_bonds_angstrom": {"Ga131–O200": 2.1}, "largest_move_of_a_host_atom_angstrom": {"within 5 Å": 0.92, "beyond": 0.2}, "hirshfeld_spins": {"Ga99": 0.18, "Ga117": 0.18, "Ga105": 0.17, "N87": 0.04}, "hyperfine_couplings_MHz": [{"atom": "Ga99", "isotope": "Ga-69", "isotropic": 147.2, "principal_values": [110.0, 110.2, 221.6]}, {"atom": "Ga117", "isotope": "Ga-69", "isotropic": 117.7, "principal_values": [79.8, 80.0, 193.2]}, {"atom": "Ga105", "isotope": "Ga-69", "isotropic": 114.7, "principal_values": [80.4, 80.4, 183.3]}, {"atom": "N87", "isotope": "N-14", "isotropic": 5.1, "principal_values": [2.8, 2.8, 9.8]}], "localised_orbitals": [{"eV": -0.09, "spin": "up", "filling": 1.0, "share_on_the_near_atoms": 0.79, "largest_shares": {"Ga117": 0.15, "Ga99": 0.15, "Ga105": 0.14, "N87": 0.05}}, {"eV": 1.34, "spin": "down", "filling": 0.0, "share_on_the_near_atoms": 0.84, "largest_shares": {"Ga117": 0.17, "Ga99": 0.17, "Ga105": 0.17, "N88": 0.04}}, {"eV": 3.29, "spin": "up", "filling": 0.0, "share_on_the_near_atoms": 0.43, "largest_shares": {"Ga105": 0.1, "Ga117": 0.07, "Ga99": 0.04, "N107": 0.03}}, {"eV": 3.44, "spin": "up", "filling": 0.0, "share_on_the_near_atoms": 0.68, "largest_shares": {"Ga99": 0.2, "Ga117": 0.11, "Ga105": 0.07, "N100": 0.04}}], "included_correction_for_periodic_images_eV": 0.37, "near_atoms_angstrom": {"Ga117": [-0.04, -2.07, -0.25], "Ga105": [1.69, 0.68, -1.17], "Ga99": [-1.73, 0.66, -1.18], "Ga131": [0.01, 0.94, 2.79], "N130": [-0.04, -2.48, 1.6], "N132": [0.01, 2.53, 1.69], "N120": [3.1, 0.02, -0.07], "N128": [-3.16, -0.02, -0.11], "Ga113": [-0.01, 3.16, -0.14], "N107": [1.56, 2.58, -1.1], "N100": [-1.6, 2.56, -1.09], "N103": [1.56, -2.59, -1.13], "N98": [-1.64, -2.61, -1.12], "N88": [1.55, -0.02, -2.93], "N87": [-1.61, -0.03, -2.94], "N148": [-1.67, -0.13, 2.91], "Ga153": [1.57, -1.92, 2.58], "N155": [1.71, 0.03, 3.18], "O200": [-1.25, 2.01, 4.09]}}, "change of HSE06's formation energy in a cell of twice the area, eV": 0.04, "higher_forms_without_the_electronic_search": {"r²SCAN": [{"eV_higher": 0.93, "net_spin_moment_mu_B": 1, "new_bonds_angstrom": {"N130–Ga131": 2.13}, "broken_bonds_angstrom": {"Ga129–N130": 3.49}}]}}, {"charge": "+1", "formation_energy_eV": {"HSE06": 0.49, "HISS": 0.49, "r²SCAN": 1.25}, "in_HSE06": {"net_spin_moment_mu_B": 0, "atoms": [{"atom": "Ga117", "bonds_angstrom": {"N130": 1.937, "N98": 1.95, "N103": 1.955}, "bond_angles_degrees": [106.6, 106.9, 108.7], "iao_charge": 0.63, "iao_charge_in_the_clean_stack": 0.84}, {"atom": "Ga105", "bonds_angstrom": {"N88": 1.941, "N107": 1.953, "N120": 1.961}, "bond_angles_degrees": [105.9, 108.2, 111.6], "iao_charge": 0.66, "iao_charge_in_the_clean_stack": 0.85}, {"atom": "Ga99", "bonds_angstrom": {"N87": 1.937, "N128": 1.961, "N100": 1.962}, "bond_angles_degrees": [106.0, 108.3, 110.1], "iao_charge": 0.66, "iao_charge_in_the_clean_stack": 0.85}, {"atom": "Ga131", "bonds_angstrom": {"N132": 1.922, "N155": 1.97, "N148": 1.988, "O200": 2.134}, "bond_angles_degrees": [74.1, 85.3, 118.0, 119.2, 119.6, 128.0], "iao_charge": 0.93, "iao_charge_in_the_clean_stack": 0.88}], "distances_across_the_defect_angstrom": {"Ga117–Ga99": 2.94, "Ga117–Ga105": 2.98, "Ga105–Ga99": 3.03, "Ga117–Ga131": 4.11, "Ga105–Ga131": 4.14, "Ga99–Ga131": 4.17}, "new_bonds_angstrom": {"Ga131–O200": 2.13}, "largest_move_of_a_host_atom_angstrom": {"within 5 Å": 0.9, "beyond": 0.2}, "localised_orbitals": [{"eV": -0.06, "spin": "both", "filling": 1.0, "share_on_the_near_atoms": 0.69, "largest_shares": {"Ga117": 0.13, "Ga99": 0.12, "Ga105": 0.12, "N87": 0.05}}, {"eV": 3.66, "spin": "both", "filling": 0.0, "share_on_the_near_atoms": 0.4, "largest_shares": {"Ga105": 0.09, "Ga117": 0.06, "Ga99": 0.04, "N120": 0.03}}, {"eV": 3.85, "spin": "both", "filling": 0.0, "share_on_the_near_atoms": 0.64, "largest_shares": {"Ga99": 0.16, "Ga117": 0.11, "Ga105": 0.08, "N120": 0.04}}, {"eV": 4.15, "spin": "both", "filling": 0.0, "share_on_the_near_atoms": 0.56, "largest_shares": {"Ga105": 0.11, "Ga117": 0.08, "Ga99": 0.06, "Ga131": 0.06}}], "included_correction_for_periodic_images_eV": 0.08, "near_atoms_angstrom": {"Ga117": [-0.04, -1.83, -0.27], "Ga105": [1.49, 0.59, -1.09], "Ga99": [-1.53, 0.57, -1.1], "N130": [-0.04, -2.45, 1.56], "Ga131": [0.0, 0.94, 2.76], "N132": [0.01, 2.54, 1.69], "N120": [3.08, 0.02, -0.09], "N128": [-3.13, -0.02, -0.13], "N107": [1.54, 2.54, -1.09], "Ga113": [-0.01, 3.17, -0.15], "N100": [-1.58, 2.53, -1.09], "N103": [1.55, -2.58, -1.13], "N98": [-1.63, -2.6, -1.12], "N88": [1.55, -0.02, -2.93], "N87": [-1.61, -0.03, -2.94], "N148": [-1.67, -0.12, 2.91], "Ga153": [1.56, -1.91, 2.56], "N155": [1.71, 0.04, 3.17], "O200": [-1.26, 2.03, 4.08]}}, "change of HSE06's formation energy in a cell of twice the area, eV": 0.03, "higher_forms_without_the_electronic_search": {"r²SCAN": [{"eV_higher": 1.04, "net_spin_moment_mu_B": 0, "new_bonds_angstrom": {"N130–Ga131": 2.1}, "broken_bonds_angstrom": {"Ga129–N130": 3.45}}]}}, {"charge": "0", "formation_energy_eV": {"HSE06": 3.52, "HISS": 4.0, "r²SCAN": 3.64}, "in_HSE06": {"net_spin_moment_mu_B": 1, "atoms": [{"atom": "Ga117", "bonds_angstrom": {"N130": 1.931, "N98": 1.961, "N103": 1.961}, "bond_angles_degrees": [106.9, 107.0, 108.0], "iao_charge": 0.64, "iao_charge_in_the_clean_stack": 0.84}, {"atom": "Ga105", "bonds_angstrom": {"N107": 1.957, "N88": 1.968, "N120": 1.968}, "bond_angles_degrees": [106.1, 106.7, 109.8], "iao_charge": 0.66, "iao_charge_in_the_clean_stack": 0.85}, {"atom": "Ga99", "bonds_angstrom": {"N87": 1.945, "N128": 1.966, "N100": 1.97}, "bond_angles_degrees": [105.3, 108.2, 109.6], "iao_charge": 0.63, "iao_charge_in_the_clean_stack": 0.85}, {"atom": "Ga131", "bonds_angstrom": {"N132": 1.968, "N148": 2.031, "N155": 2.085}, "bond_angles_degrees": [110.5, 114.2, 117.9], "iao_charge": 0.6, "iao_charge_in_the_clean_stack": 0.88}], "distances_across_the_defect_angstrom": {"Ga117–Ga99": 2.94, "Ga117–Ga105": 2.96, "Ga105–Ga99": 3.0, "Ga117–Ga131": 3.44, "Ga105–Ga131": 3.45, "Ga99–Ga131": 3.64}, "largest_move_of_a_host_atom_angstrom": {"within 5 Å": 0.23, "beyond": 0.15}, "hirshfeld_spins": {"Ga131": 0.35, "N155": 0.09, "Ga99": 0.07, "N132": 0.07}, "hyperfine_couplings_MHz": [{"atom": "Ga131", "isotope": "Ga-69", "isotropic": 2522.6, "principal_values": [2442.3, 2445.5, 2679.8]}, {"atom": "Ga99", "isotope": "Ga-69", "isotropic": 407.8, "principal_values": [389.9, 391.3, 442.2]}, {"atom": "N155", "isotope": "N-14", "isotropic": 73.6, "principal_values": [69.8, 69.9, 81.1]}, {"atom": "Ga105", "isotope": "Ga-69", "isotropic": -49.5, "principal_values": [-58.0, -50.2, -40.3]}], "localised_orbitals": [{"eV": -0.04, "spin": "up", "filling": 1.0, "share_on_the_near_atoms": 0.64, "largest_shares": {"Ga117": 0.09, "Ga105": 0.09, "Ga99": 0.09, "Ga131": 0.05}}, {"eV": 0.14, "spin": "down", "filling": 1.0, "share_on_the_near_atoms": 0.74, "largest_shares": {"Ga117": 0.13, "Ga105": 0.12, "Ga99": 0.12, "N88": 0.05}}, {"eV": 2.23, "spin": "up", "filling": 1.0, "share_on_the_near_atoms": 0.76, "largest_shares": {"Ga131": 0.33, "N155": 0.08, "Ga99": 0.08, "N132": 0.07}}, {"eV": 3.74, "spin": "down", "filling": 0.0, "share_on_the_near_atoms": 0.68, "largest_shares": {"Ga131": 0.25, "Ga99": 0.09, "N155": 0.07, "N132": 0.05}}, {"eV": 3.93, "spin": "up", "filling": 0.0, "share_on_the_near_atoms": 0.41, "largest_shares": {"Ga105": 0.11, "Ga117": 0.07, "Ga99": 0.04, "N107": 0.03}}, {"eV": 3.98, "spin": "down", "filling": 0.0, "share_on_the_near_atoms": 0.37, "largest_shares": {"Ga105": 0.08, "Ga117": 0.07, "Ga99": 0.03, "Ga131": 0.03}}], "included_correction_for_periodic_images_eV": 0.0, "near_atoms_angstrom": {"Ga117": [-0.04, -1.84, -0.25], "Ga105": [1.48, 0.58, -1.05], "Ga99": [-1.52, 0.56, -1.12], "Ga131": [0.12, 0.63, 2.13], "N130": [-0.04, -2.48, 1.57], "N132": [-0.01, 2.55, 1.7], "N120": [3.1, 0.0, -0.1], "N128": [-3.12, -0.03, -0.15], "N107": [1.53, 2.53, -1.08], "Ga113": [-0.03, 3.17, -0.13], "N100": [-1.59, 2.52, -1.1], "N103": [1.55, -2.59, -1.13], "N98": [-1.63, -2.6, -1.12], "N148": [-1.64, -0.06, 2.86], "N88": [1.55, -0.02, -2.92], "N87": [-1.62, -0.04, -2.97], "Ga153": [1.58, -1.92, 2.56], "N155": [1.8, -0.02, 3.17]}}, "change of HSE06's formation energy in a cell of twice the area, eV": -0.01}, {"charge": "−1", "formation_energy_eV": {"HSE06": 6.57, "HISS": 7.46, "r²SCAN": 6.15}, "in_HSE06": {"net_spin_moment_mu_B": 0, "atoms": [{"atom": "Ga117", "bonds_angstrom": {"N130": 1.91, "N98": 1.983, "N103": 1.987, "Ga129": 2.474}, "bond_angles_degrees": [96.2, 102.1, 102.8, 105.0, 121.1, 124.6], "iao_charge": 0.57, "iao_charge_in_the_clean_stack": 0.84}, {"atom": "Ga105", "bonds_angstrom": {"N107": 1.975, "N88": 1.991, "N120": 2.037, "Ga99": 2.725}, "bond_angles_degrees": [95.9, 97.0, 100.9, 105.4, 105.8, 146.9], "iao_charge": 0.56, "iao_charge_in_the_clean_stack": 0.85}, {"atom": "Ga99", "bonds_angstrom": {"N100": 1.98, "N87": 1.984, "N128": 2.026, "Ga105": 2.725}, "bond_angles_degrees": [96.9, 97.0, 101.0, 104.9, 105.6, 146.5], "iao_charge": 0.56, "iao_charge_in_the_clean_stack": 0.85}, {"atom": "Ga131", "bonds_angstrom": {"N130": 1.935, "N132": 1.945, "N148": 2.006, "N155": 2.083}, "bond_angles_degrees": [84.7, 87.0, 109.1, 110.9, 124.1, 142.0], "iao_charge": 0.86, "iao_charge_in_the_clean_stack": 0.88}, {"atom": "Ga129", "bonds_angstrom": {"N115": 1.942, "N151": 1.959, "N146": 2.004, "Ga117": 2.474}, "bond_angles_degrees": [85.1, 101.5, 106.5, 108.7, 122.9, 127.8], "iao_charge": 0.46, "iao_charge_in_the_clean_stack": 0.85}, {"atom": "N130", "bonds_angstrom": {"Ga117": 1.91, "Ga131": 1.935, "Ga153": 1.939, "Ga147": 2.003}, "bond_angles_degrees": [94.8, 95.2, 101.6, 104.7, 108.0, 148.6], "iao_charge": -0.89, "iao_charge_in_the_clean_stack": -0.87}], "distances_across_the_defect_angstrom": {"Ga105–Ga99": 2.72, "Ga117–Ga99": 3.48, "Ga117–Ga105": 3.48, "Ga105–Ga131": 3.58, "Ga99–Ga131": 3.63, "Ga117–Ga131": 3.7}, "new_bonds_angstrom": {"Ga99–Ga105": 2.72, "Ga117–Ga129": 2.47, "N130–Ga131": 1.94}, "broken_bonds_angstrom": {"Ga129–N130": 3.29}, "largest_move_of_a_host_atom_angstrom": {"within 5 Å": 1.31, "beyond": 0.24}, "localised_orbitals": [{"eV": 1.2, "spin": "both", "filling": 1.0, "share_on_the_near_atoms": 0.83, "largest_shares": {"Ga99": 0.22, "Ga105": 0.22, "N88": 0.06, "N87": 0.06}}, {"eV": 1.74, "spin": "both", "filling": 1.0, "share_on_the_near_atoms": 0.42, "largest_shares": {"Ga129": 0.26, "Ga117": 0.17, "N115": 0.11, "N130": 0.09}}], "included_correction_for_periodic_images_eV": 0.09, "near_atoms_angstrom": {"Ga105": [1.34, 0.54, -1.07], "Ga99": [-1.39, 0.53, -1.08], "N130": [0.04, -1.27, 1.58], "Ga131": [0.01, 0.54, 2.26], "Ga117": [-0.03, -2.45, 0.08], "N132": [-0.02, 2.4, 1.68], "Ga113": [-0.03, 3.03, -0.18], "N120": [3.04, -0.02, -0.1], "N128": [-3.08, -0.05, -0.14], "N107": [1.57, 2.5, -1.12], "N100": [-1.63, 2.5, -1.13], "N103": [1.54, -2.69, -1.11], "N98": [-1.61, -2.68, -1.1], "N88": [1.56, -0.07, -2.95], "N87": [-1.61, -0.08, -2.96], "N148": [-1.79, 0.05, 3.0], "Ga153": [1.62, -1.81, 2.56], "Ga147": [-1.56, -1.86, 2.63], "N155": [1.82, 0.09, 3.2], "Ga129": [-0.05, -4.55, 1.39], "N115": [-0.03, 4.94, -0.35], "N146": [-1.55, 5.06, 2.48], "N151": [1.51, 5.16, 2.36]}}, "change of HSE06's formation energy in a cell of twice the area, eV": -0.04, "higher_forms_without_the_electronic_search": {"HSE06": [{"eV_higher": 0.1, "net_spin_moment_mu_B": 0, "new_bonds_angstrom": {"Ga99–Ga117": 2.78}}], "r²SCAN": [{"eV_higher": 0.04, "net_spin_moment_mu_B": 0, "new_bonds_angstrom": {"Ga99–Ga117": 2.77}}, {"eV_higher": 0.11, "net_spin_moment_mu_B": 0, "new_bonds_angstrom": {"Ga99–Ga105": 2.76}}]}}], "to_add_to_HSE06's_formation_energies_eV": {"with N from GaN that is in equilibrium with the element Ga": -1.12}, "charges_tried_and_not_held": {"HSE06": {"−2": "an electron lay in the stack's own empty states, wholly or in part"}, "r²SCAN": {"−4": "an electron lay in the stack's own empty states, wholly or in part"}}, "agreement_of_the_functionals": {"formation_energies_of_one_sign": "3 of 5"}, "run_times": ["r²SCAN relaxation in our DFT code, 23 runs (268 to 269 atoms): 61 to 1,107 s each on 16 vCPUs (AMD EPYC, AMD EPYC 9755, Intel Xeon).", "search of the defect's forms with the learned potential PET-MAD, 2 runs (268 atoms): 276 to 363 s each on 16 vCPUs (AMD EPYC, Intel Xeon).", "r²SCAN single point with a search for lower states in our DFT code, 6 runs (268 to 269 atoms): 144 to 1,755 s each on 16 vCPUs (AMD EPYC, AMD EPYC 9755, Intel Xeon, Intel Xeon 6975P-C).", "r²SCAN rough single points on the proposed forms in our DFT code, 8 runs (268 atoms): 63 to 390 s each on 16 vCPUs (AMD EPYC, AMD EPYC 9755, Intel Xeon).", "relaxations with a learned potential, and not DFT, 10 runs (268 atoms): 4 to 13 s each on one shared H100.", "r²SCAN relaxation in our DFT code, 19 runs (268 to 269 atoms): 13 to 25 s each on one H100.", "r²SCAN single point with a search for lower states in our DFT code (268 atoms): 13 s on one H100.", "HSE06 relaxation in our DFT code (269 atoms): 459 s on 16 vCPUs (AMD EPYC).", "HSE06 single point with a search for lower states in our DFT code (269 atoms): 43 s on one H200.", "HSE06 relaxation in our DFT code, 12 runs (268 to 537 atoms): 17 to 88 s each on one H100.", "HSE06 single point with a search for lower states in our DFT code, 13 runs (268 atoms): 41 to 181 s each on one H100.", "HISS single point with a search for lower states in our DFT code, 5 runs (268 atoms): 58 to 102 s each on one H100.", "HISS single point with a search for lower states in our DFT code (269 atoms): 66 s on one H200.", "TASK single point with a search for lower states in our DFT code, 5 runs (268 atoms): 13 to 19 s each on one H100.", "TASK single point with a search for lower states in our DFT code (269 atoms): 142 s on 16 vCPUs (AMD EPYC).", "HSE06 relaxation in our DFT code (538 atoms): 42 s on one H200."]}